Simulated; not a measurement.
{"formula": "NpSi", "space_group": "Cmcm", "property": "plasma frequency and Fermi velocity", "method": {"name": "r²SCAN", "program": "The DFT code and BoltzTraP2 26.3.1", "known_error": "In our tests on 28 metals, its plasma frequencies missed the measured ones by 13% in the median and were mostly too high, most of all in the magnets Fe and FeSn, at 1.7 and 2.6 times the measured."}, "notes": ["BoltzTraP2 interpolated the bands from 2382 irreducible k-points. The sums over the Fermi surface are at 300 K, without spin–orbit coupling, averaged over magnetic domains. The plasma frequency is Drude's, unscreened. All electrons are taken to have one mean free path λ, which isn't calculated. Correlations that make electrons heavier are left out.", "In reality an actinide's 5f bands are much changed by spin–orbit coupling and by correlation, which are left out, so these figures are only a rough guide wherever those bands reach the Fermi level.", "These are the figures of the magnetic order that is given, and can change much with that order.", "The remaining notes are on the crystal's structure and ground state.", "A real form can lie above another if it is made at high pressure or temperature. DFT can also misrank two forms, as r²SCAN puts rutile above anatase, and hcp Co above bcc.", "A partly filled 5f shell has several states in r²SCAN, and a calculation can end in one that is up to 0.1 eV per atom above the lowest, with another gap and another ranking of the magnetic orders. In our tests, r²SCAN's volumes for metals with moments on uranium, plutonium or americium ran from 6% too small to 15% too large.", "The ground state's moments on neptunium are the spins alone, without the orbital moments that spin–orbit coupling brings. The real moments on neptunium, and their order, may be quite different, and in many such metals they vanish.", "DFT can miss strong correlation in the 5f bands of neptunium, so the real states at the Fermi level may be quite different.", "r²SCAN can give a metal moments that are too large, or that the real one lacks, and can choose the wrong order."], "caution": "The crystal's structure or ground state is in some doubt; see the notes after the results.", "values": {"plasma_frequency_eV": 2.08, "rms_fermi_velocity_1e5_m_per_s": 2.3, "resistivity_times_mean_free_path_1e-16_ohm_m2": 27.8, "lowest_plasma_frequency_eV": 1.79, "highest_plasma_frequency_eV": 2.21, "resistivity_times_mean_free_path_along_best_axis_1e-16_ohm_m2": 24.5, "resistivity_times_mean_free_path_along_worst_axis_1e-16_ohm_m2": 34.8}, "structure": {"cell": {"a": 4.414, "b": 12.751, "c": 6.387}, "sites": [["Np", "4c", 0, 0.0524, 0.25], ["Np", "4c", 0, 0.7753, 0.25], ["Si", "8f", 0, 0.4051, 0.0584]], "relaxed_in": "r²SCAN", "starting_structure": "a measured one from the Crystallography Open Database"}, "ground_state": {"method": "r²SCAN", "program": "dft", "energy_above_hull_meV_per_atom": 24, "magnetic_order": "antiferromagnetic"}, "notes_on_the_results": {"notes": ["The plasma frequency is 2.21 eV along c, 2.21 along b and 1.79 along a, with a root mean square of 2.08. On their own k-mesh, these sums have 0.71 states per eV and atom at the Fermi level.", "The resistivity times λ is 24.5 × 10⁻¹⁶ Ω m² along c, 26.2 along b and 34.8 along a, with a harmonic mean of 27.8.", "The remaining notes are on the crystal's structure and ground state.", "Its volume ends 7% larger than in the measured structure from which it began, which is beyond the usual error.", "The crystal lies 24 meV per atom above another structure of this formula, a measured one (COD 1531249) in space group Pnma.", "In its magnetic order, a distortion shifts atoms by up to 0.02 Å, which is averaged out in the structure that is given."]}, "run_times": {"this_property": ["r²SCAN single point with band energies, 12 runs (16 atoms, 288 k-points, spin-polarised): from 5.2 min (bands at 106 k-points) to 8.7 min (bands at 316 k-points) on 16 vCPUs (AMD EPYC), summing to 83 min.", "BoltzTraP2, band interpolation and Boltzmann transport, 4 runs (16 atoms): from 4 s (16 bands, 106 irreducible k-points) to 30 s (20 bands, 2,382 irreducible k-points) on 4 vCPUs (AMD EPYC), summing to 47 s.", "Together these used 22 vCPU-hours."]}}